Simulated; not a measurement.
{"formula": "BiPtTeO6", "space_group": "P-31c", "property": "band gap", "method": {"name": "HSE06, without phonons or spin–orbit coupling, but for the values that name the coupling", "program": "dft", "known_error": "In our tests HSE06 closed several narrow gaps, of up to 0.3 eV, and an optical one of 0.75 eV. A zero can also be false where the real crystal has a lower symmetry."}, "notes": ["The calculation keeps the crystal's symmetry, so it could miss a gap that needs orbitals or charges to order, or atoms to pair."], "structure": {"cell": {"a": 5.342, "c": 10.027}, "sites": [["Bi", "2b", 0, 0, 0], ["Pt", "2c", "1/3", "2/3", 0.25], ["Te", "2d", "2/3", "1/3", 0.25], ["O", "12i", -0.0051, 0.359, 0.1414]], "relaxed_in": "r²SCAN", "starting_structure": "a calculated one from the Alexandria database"}, "values": {"band_gap_eV": 0.0, "band_gap_with_spin_orbit_eV": 0.0}, "ground_state": {"method": "r²SCAN", "program": "dft", "energy_above_hull_meV_per_atom": 106, "band_gap_eV": 0.0, "band_gap_with_spin_orbit_eV": 0.0, "magnetic_order": "none"}, "notes_on_the_results": {"notes": ["When HSE06 is made self-consistent with spin–orbit coupling, there is still no gap.", "The remaining notes are on the crystal's structure and ground state.", "Spin–orbit coupling takes the ground state's density of states at the Fermi level from 0.20 to 0.28 per eV per atom."]}, "run_times": {"this_property": ["HSE06 single point with band energies (18 atoms, 75 k-points, bands at 7 k-points): 2.5 min on 16 vCPUs (AMD EPYC).", "HSE06 single point (18 atoms, 75 k-points): 49 s on 16 vCPUs (AMD EPYC).", "r²SCAN+SOC single point with band energies (18 atoms, 144 k-points, with a search for the band edges over many further k-points): 17 s on 16 vCPUs (AMD EPYC).", "HSE06+SOC single point with band energies (18 atoms, 75 k-points, bands at 3 k-points): 7.2 min on 32 vCPUs (AMD EPYC).", "Together these used 4.8 vCPU-hours."]}}